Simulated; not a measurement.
{"formula": "CoMnB2O5", "space_group": "P-1", "property": "refractive index and optical absorption", "method": {"name": "r²SCAN+U by independent particles, moved to HSE06's gap, without excitons, local fields, phonons or spin–orbit coupling", "program": "dft", "known_error": "We have no test on magnets, and in our tests on 54 other crystals with direct gaps over 1.2 eV, it missed the refractive index measured below the gap by 3% on average."}, "notes": ["In a magnet one shift for all transitions is crude, and those within an ion's own shell, which colour many such crystals, are missing.", "The onsets share the error of HSE06's gap. In our tests on 44 magnetic insulators of 3d metals, HSE06 missed the measured gap, mostly an edge of absorption, by 0.7 eV on average, and was usually too wide.", "The remaining notes are on the crystal's structure and ground state.", "In our tests on oxides, the gap in r²SCAN with a U missed measured ones by 0.5 eV on average, and was about as often too wide as too narrow.", "r²SCAN+U can choose the wrong magnetic order, or give one to a crystal that really has none."], "values": {"refractive_index_at_long_wavelengths": 1.75, "electronic_permittivity": 3.07, "refractive_index_at_589_nm": 1.77, "refractive_index_at_589_nm_by_polarisation": {"at 33° from a": 1.72, "at 36° from b": 1.79, "at 42° from c": 1.81}, "birefringence_at_long_wavelengths": 0.084, "birefringence_at_589_nm": 0.089, "abbe_number": 52, "onset_of_direct_absorption_at_1_per_μm_eV": 4.44, "onset_above_band_gap_eV": 0.06, "onset_of_direct_absorption_at_10_per_μm_eV": 5.64, "direct_absorption_at_589_nm_per_μm": 0, "efficiency_of_an_ideal_solar_cell_0.5_μm_thick_by_direct_absorption_percent": 0.0}, "structure": {"cell": {"a": 3.225, "b": 6.204, "c": 9.374, "alpha": 104.28, "beta": 89.98, "gamma": 91.96}, "sites": [["Co", "2i", 0.2325, 0.3709, 0.0975], ["Mn", "2i", 0.2525, 0.782, 0.6371], ["B", "2i", 0.3192, 0.3195, 0.6534], ["B", "2i", 0.325, 0.8811, 0.1667], ["O", "2i", 0.2065, 0.0909, 0.1772], ["O", "2i", 0.2427, 0.2818, 0.5079], ["O", "2i", 0.2592, 0.6975, 0.0533], ["O", "2i", 0.2743, 0.5213, 0.7504], ["O", "2i", 0.4634, 0.1403, 0.7045]], "relaxed_in": "r²SCAN+U (U = 2.3 eV on Co and 1.7 eV on Mn)", "starting_structure": "a calculated one from the Alexandria database"}, "ground_state": {"method": "r²SCAN+U", "program": "dft", "energy_above_hull_meV_per_atom": 15, "magnetic_order": "antiferromagnetic"}, "notes_on_the_results": {"notes": ["Every transition is moved up by 1.29 eV, which makes the least direct gap 4.38 eV, as in HSE06. That is also its band gap, to within 0.02 eV.", "The transition across r²SCAN+U's least direct gap is forbidden or nearly so: its Kane energy 2|p|²/m is under 0.01 eV. No transition at that point up to 3.0 eV higher has a mean Kane energy of 1 eV.", "Some polarisation reaches 1 per μm at 4.39 eV, and each has done so by 5.28 eV. But they don't all reach it at once until 5.43 eV.", "Up to 11 eV, the mean ε₂, smoothed by 0.1 eV, has a peak of 0.60 at 5.7 eV."]}, "run_times": {"this_property": ["HSE06 single point with band energies (36 atoms, 18 k-points, bands at 7 k-points, spin-polarised): 77 s on 16 vCPUs (AMD EPYC).", "r²SCAN+U single point with independent-particle optics (36 atoms, 108 k-points, 264 bands, k·p interpolation between the k-points, spin-polarised): 2.6 min on 16 vCPUs (AMD EPYC).", "r²SCAN+U single point with independent-particle optics (36 atoms, 108 k-points, 1 k-point for the optics, 91 empty bands, spin-polarised): 77 s on 16 vCPUs (AMD EPYC).", "Together these used 83 vCPU-minutes."]}}